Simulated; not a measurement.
{"formula": "Co5ZnAl2B2", "space_group": "P4/mbm", "property": "Bader charges", "method": {"name": "r²SCAN, with Bader's analysis of the density", "program": "our DFT code", "known_error": "In our tests on over 100 crystals, our DFT code's and VASP's mean charges of an element differed by 0.01 e in the median, and by about 0.3 e at most, in perchlorates, where our DFT code's match a calculation with all the electrons."}, "notes": ["Sites are numbered by element in the order of the structure's list, and are given only where an element's atoms differ by 0.05 e or more.", "A Bader charge is not an oxidation state: in a salt it's usually smaller, and in an alloy it also counts how the atoms share the space.", "Our own script averages the atoms' charges, and gives any maximum of the density on a bond between two like atoms of a non-metal or metalloid to those atoms.", "Electrons between the atoms, as in an electride, count as an atom's unless the density has a maximum there.", "The remaining notes are on the crystal's structure and ground state.", "r²SCAN puts the magnetic metals Cr, Fe and Co too low in energy beside many of their compounds, so one that has been made can seem unstable, most of all where that element is among its competing phases."], "caution": "The crystal's structure or ground state is in some doubt; see the notes after the results.", "structure": {"cell": {"a": 8.48, "c": 2.784}, "sites": [["Co", "2c", 0, 0.5, 0.5], ["Co", "8j", 0.0705, 0.2186, 0.5], ["Zn", "2a", 0, 0, 0], ["Al", "4g", 0.1763, 0.6763, 0], ["B", "4g", 0.375, 0.875, 0]], "relaxed_in": "r²SCAN", "starting_structure": "a calculated one from the Alexandria database"}, "values": {"mean_charges_e": {"Co": -0.6, "Zn": 0.06, "Al": 2.06, "B": -0.59}, "charges_of_unlike_sites_e": {"Co1": -0.75, "Co2": -0.56}, "mean_basin_volumes_Å3": {"Co": 12.5, "Zn": 11.0, "Al": 5.4, "B": 8.0}}, "ground_state": {"method": "r²SCAN", "program": "our DFT code", "energy_above_hull_meV_per_atom": 47, "magnetic_order": "antiferromagnetic", "kind_of_order_is_decided_in_this_method": false}, "notes_on_the_results": {"notes": ["The remaining notes are on the crystal's structure and ground state.", "The magnetic order is undecided, since the lowest states are too close to rank with confidence. DFT often gives a metal weak moments that the real one lacks, so this one's may not be real."]}, "run_times": {"this_property": ["Our DFT code, r²SCAN single point with Bader charges (20 atoms, 450 k-points, spin-polarised): 2.1 min on 16 vCPUs (Intel Xeon)."]}}